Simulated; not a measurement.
{"formula": "ThTiSi3", "space_group": "P6_3/mmc", "property": "orbital make-up of the electronic states", "method": {"name": "r²SCAN, with Löwdin's projections of the states", "program": "our DFT code", "known_error": "In our tests on 61 crystals, our DFT code and VASP agreed within 0.05 eV on a centre and 1 point on a share nine times in ten, but another choice of orbitals often changes a share by 10 to 60% of itself, and typically moves a centre by 0.1 eV, or by 0.3 for an early metal's d and 0.7 for a metal's p."}, "notes": ["Our DFT code projects the states on free atoms' orbitals, made orthogonal by Löwdin's method, and our own script averages over energy, so counts and shares are approximate.", "A shell's centre is the mean energy of the middle 80% of its filled states, over all its element's atoms, and its marks are the means around their 10% and 90% points. Its count includes its share of the bonds, so a formally empty shell has one too.", "Energies are from the Fermi level, and states are counted down to −12 eV, or −17 for Th 6d, Ti 3d and Si 3p. A shell may have gaps between its marks, so its centre is a mean and needn't be a level. Weight in a distant band can pull a mark far out, and the centre too.", "Densities of states are of both spins, and are converged to about 5%, except beside narrow peaks and in dips. Those at the Fermi level are averaged over about 0.1 eV, so beside a steep edge they take in its tail.", "The rest of the states lies in shells that aren't named, such as most elements' outer s, or in no orbital, as between the atoms. Most metals' empty p shells aren't projected on, so their neighbours' counts and shares take in part of that weight.", "The d shell of Th is wide enough to take in part of the neighbours' states, so its weight in the filled states and at the Fermi level can be too high.", "The f shell of Th is empty in the free atom, so its count is mixed in from other states, and its weight in the filled states and at the Fermi level depends much on the projection.", "These states are calculated without spin–orbit coupling, which would split Th 5f and Th 6d."], "values": {"filled_shells": {"Th 6d": {"electrons_per_atom": 2.8, "centre_eV": -3.75, "lower_mark_eV": -8.4, "upper_mark_eV": -1.2}, "Th 5f": {"electrons_per_atom": 0.7, "centre_eV": -1.67, "lower_mark_eV": -5.2, "upper_mark_eV": -0.2}, "Ti 3d": {"electrons_per_atom": 3.1, "centre_eV": -1.9, "lower_mark_eV": -4.9, "upper_mark_eV": -0.3}, "Si 3p": {"electrons_per_atom": 2.8, "centre_eV": -3.4, "lower_mark_eV": -7.5, "upper_mark_eV": -1.2}}, "states_at_the_fermi_level_per_eV_per_atom": 0.53, "mean_states_per_eV_per_atom_in_ranges_from_the_fermi_level": {"−1.5 to 0 eV": 0.49, "−0.3 to 0 eV": 0.51, "0 to 0.3 eV": 0.53, "0 to 1.5 eV": 0.63}, "shares_at_the_fermi_level_percent": {"Ti 3d": 44, "Si 3p": 20, "Th 5f": 15, "Th 6d": 12, "the rest": 9}, "states_at_the_fermi_level_per_eV_per_atom_of_its_element": {"Th 6d": 0.31, "Th 5f": 0.39, "Ti 3d": 1.16, "Si 3p": 0.18}}, "structure": {"cell": {"a": 6.105, "c": 5.758}, "sites": [["Th", "2c", "1/3", "2/3", 0.25], ["Ti", "2a", 0, 0, 0], ["Si", "6h", 0.7976, 0.5952, 0.25]], "relaxed_in": "r²SCAN", "starting_structure": "a calculated one, made by putting other elements into a structure from the Materials Project or the Crystallography Open Database and relaxing it with the learned potential PET-OMat"}, "ground_state": {"method": "r²SCAN", "program": "our DFT code", "energy_above_hull_meV_per_atom": 0, "magnetic_order": "none"}, "notes_on_the_results": {"notes": ["Within 1.5 eV of the Fermi level the density of states, per eV and atom and averaged over about 0.1 eV, is highest (1.15) at +1.25 eV. Within 1.5 eV of the Fermi level it is lowest (0.21) at −0.60 eV."]}, "run_times": {"this_property": ["Our DFT code, r²SCAN single point with density of states (10 atoms, 294 k-points, 2,028-point k-mesh for the density of states): 19 s on 16 vCPUs (Intel Xeon)."]}}